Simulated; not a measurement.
{"formula": "TiNb2", "space_group": "C2/m", "property": "relaxed structure and formation energy", "method": {"name": "r²SCAN", "program": "dft", "known_error": "On alloys and other crystals with few anions or none in our tests, it missed measured formation enthalpies by 0.05 eV per atom and volumes by 1.5% on average. Its competing phases and elements may have used any of our builds. Put on one zero, their energies agreed within 0.13 meV per atom in nine of ten, but about one magnetic run in fifty ended in another state."}, "notes": ["A learned potential took the relaxation's first steps, and DFT finished it. No distortion of lower symmetry was looked for, except any that an order of spins or orbitals brings, so the crystal may be unstable against one.", "The hull is built from a list of measured and predicted phases of these elements, in the same method. Most of those were relaxed by a learned potential and then loosely by DFT, which in a few left the potential's cell as it was.", "In our tests the cohesive energies of 22 transition metals missed by 0.4 eV per atom on average, and a compound carries its elements' errors in proportion.", "The states at the Fermi level are averaged over about 0.1 eV.", "A label such as Nb1 counts that element's sites, in the structure's order.", "The formation energy is relative to ω-Ti (lower in r²SCAN than its usual form) and bcc Nb."], "caution": "Some of these results are doubtful; see the notes after them.", "values": {"formation_energy_eV_per_atom": 0.053, "energy_above_hull_meV_per_atom": 53, "cohesive_energy_eV_per_atom": 5.8, "band_gap_eV": 0.0, "states_at_fermi_level_per_eV_per_atom": 1.24, "unenhanced_sommerfeld_coefficient_mJ_per_K2_per_mol_of_atoms": 2.92, "density_g_per_cm3": 7.31, "volume_Å3_per_atom": 17.69, "magnetic_order": "none", "dimensions_of_bonding": 3, "is_polar": false, "nearest_neighbours_Å": {"Nb–Nb": 2.77, "Ti–Nb": 2.78}, "neighbours": {"Ti": "10 Nb at 2.78 to 3.21 Å and 3 Ti (1 at 2.93 and 2 at 3.35 Å)", "Nb1": "10 Nb (6 at 2.77 to 2.92 and 4 at 3.31 to 3.38 Å) and 4 Ti (2 at 2.81, 1 at 3.19 and 1 at 3.21 Å)", "Nb2": "8 Nb (3 at 2.77 to 2.88 and 5 at 3.31 to 3.48 Å) and 6 Ti (2 at 2.78, 2 at 2.88 and 2 at 2.97 Å)"}, "lowest_mixture_of_other_formulas": [{"formula": "Nb", "share_of_atoms": 0.667}, {"formula": "Ti", "share_of_atoms": 0.333}], "energy_above_that_mixture_meV_per_atom": 53}, "structure": {"cell": {"a": 13.285, "b": 3.349, "c": 4.786, "beta": 94.2}, "sites": [["Ti", "4i", 0.085, 0, 0.2137], ["Nb", "4i", 0.2449, 0, 0.7491], ["Nb", "4i", 0.4213, 0, 0.2757]], "relaxed_in": "r²SCAN", "before_relaxation": {"source": "a calculated one from the Alexandria database", "space_group": "C2/m", "cell": {"a": 13.514, "b": 3.343, "c": 4.738, "beta": 93.96}, "sites": [["Ti", "4i", 0.0852, 0, 0.219], ["Nb", "4i", 0.2455, 0, 0.7482], ["Nb", "4i", 0.4213, 0, 0.273]]}}, "notes_on_the_results": {"notes": ["In a separate calculation of its elastic constants at 0 K, a strain lowered the structure's energy, so it came out mechanically unstable. These values are for it undistorted.", "Another structure of this formula, one from Alexandria in space group I4/mmm, lies 3 meV per atom above the crystal, which counts as a tie, and has nearly the same volume.", "No lower state came from starting with parallel or opposed spins."]}, "run_times": {"relaxation_and_ground_state": ["The learned potential PET-MAD, first guess at the structure, which DFT may not use (6 atoms): 15 s on 4 vCPUs (AMD EPYC).", "r²SCAN single point, 16 runs: from 6 s (6 atoms, 384 k-points, light settings) to 26 s (12 atoms, 180 k-points, spin-polarised, light settings) on 4 vCPUs, summing to 4.1 min.", "r²SCAN single point, 3 runs (12 atoms, 192 k-points, spin-polarised, light settings): 18 to 26 s each on 16 vCPUs (AMD EPYC), summing to 64 s.", "r²SCAN relaxation (6 atoms, 360 k-points, 9 steps): 65 s on 4 vCPUs (Intel Xeon Platinum 8175M).", "r²SCAN relaxation (6 atoms, 864 k-points, 6 steps): 13 s on 16 vCPUs (AMD EPYC).", "r²SCAN single point with band energies (6 atoms, 450 k-points, bands at 516 k-points): 24 s on 4 vCPUs (Intel Xeon 6975P-C).", "Together these used 44 vCPU-minutes."]}}